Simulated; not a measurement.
{"formula": "Cu3Sn", "space_group": "Pmmn", "property": "lattice thermal conductivity", "of": {"temperature_K": 300}, "method": {"name": "the phonons' Boltzmann equation with three-phonon, four-phonon and isotope scattering but none by electrons, and wave-like tunnelling between branches, on forces from r²SCAN", "program": "The DFT code, phono3py 4.13 and FourPhonon 1.3, with our own scripts for the force constants", "known_error": "In our test on six metals, against the lattice's part in published calculations that have the electrons' scattering, three came within 15% and three were about 2 to 4 times too high, and four carbides and nitrides that we checked for their high values were 4 to 9 times too high."}, "notes": ["The conductivity is a mean over directions, for the perfect lattice as it is at 0 K, whether or not that survives to this temperature.", "The force constants were fitted to the forces in 140 randomly displaced supercells, without the long-range forces of Born charges, which need a gap.", "In r²SCAN the crystal has no gap, or one of under 0.1 eV. Heat that electrons carry, which is most of a good metal's, is left out, and so is their scattering of phonons. In our test, InAs, InSb and black phosphorus, whose calculated gaps are under 0.1 eV, came within 13% of their measured conductivities. Cu, TiC and θ-TaN came within 15% of the lattice's part in published calculations that have that scattering, but W was 4 times as high. Al was about 2 to 3.5 times as high as published even without it. TiN, HfN, TaC and NbC, which were checked for their high values, were 4 to 9 times as high as published lattice parts.", "The strongest bonds set the cubic forces' share, which says little of a loosely held atom.", "The carriers' medians are weighted by the heat that each mode carries, and that of the free path needn't be the product of the other two. These medians follow whichever modes still carry the heat, so more scattering can raise them.", "Branches are counted from the lowest at each wavevector.", "The phonons' mesh has 1,287 wavevectors, and a listed mode's share of the heat is that of all its equivalent wavevectors together. The modes nearest Γ also stand for the longer waves that the mesh misses, so their shares, and those of the lowest frequencies, depend on the mesh.", "Tunnelling between branches is in the conductivity, and is left out of the shares of the heat and of the medians. Tunnelling isn't calculated again for any figure in grains, with one isotope or without four-phonon scattering.", "The grains' walls are taken to scatter every phonon.", "The heat capacity and the diffusivity too are the vibrations' alone.", "The supercells' electrons are smeared by 0.2 eV, which weakens any anomaly that comes from the Fermi surface.", "Wavevectors q are in the reciprocal axes of the conventional cell.", "The values leave out spin–orbit coupling.", "The remaining notes are on the crystal's structure and ground state.", "r²SCAN puts grey tin, the reference for Sn, about 0.1 eV per atom too far below white tin, the metal (against the real difference in Mehl et al., arXiv:2010.07168). So a metal's formation energy can be about 0.1 eV too high for each Sn atom, as our fit to measured intermetallics also finds, with a wide scatter. That changes its energy above the hull only where elemental Sn is a competing phase."], "caution": "Some of these results are doubtful; see the notes after them.", "values": {"conductivity_W_per_m_K": 1.9, "conductivity_by_axis_W_per_m_K": {"a": 2.4, "b": 1.8, "c": 1.5}, "isotopically_pure_conductivity_W_per_m_K": 1.9, "conductivity_in_100_nm_grains_W_per_m_K": 1.6, "lattice_thermal_diffusivity_mm2_per_s": 0.67, "isochoric_heat_capacity_MJ_per_m3_K": 2.85, "heat_carriers": {"median_free_path_nm": 6.6, "median_speed_km_per_s": 1.9, "median_lifetime_ps": 3.2, "percent_of_heat_capacity_that_carries_half_the_heat": 1.3}, "frequency_below_which_heat_is_carried_cm-1": {"50%": 56, "90%": 150}, "percent_of_heat_by_frequency_cm-1": {"0 to 20": 10, "20 to 40": 22, "40 to 60": 21, "60 to 80": 13, "80 to 100": 7, "100 to 120": 7, "120 to 140": 7, "140 to 160": 8, "160 to 180": 4, "over 180": 2}, "percent_of_heat_by_branch": {"1": 16, "2": 21, "3": 28, "4": 4, "5": 2, "6": 2, "7 to 24": 27}, "modes_that_carry_the_most_heat": [{"branch": 3, "at": "q = (1/13, 0, 0)", "equivalent_wavevectors": 2, "frequency_cm-1": 28, "speed_km_per_s": 4.6, "lifetime_ps": 24, "percent_of_heat": 3.2}, {"branch": 3, "at": "q = (1/13, 1/9, 1/11)", "equivalent_wavevectors": 8, "frequency_cm-1": 48, "speed_km_per_s": 4.2, "lifetime_ps": 7.5, "percent_of_heat": 2.8}, {"branch": 3, "at": "q = (1/13, 0, 1/11)", "equivalent_wavevectors": 4, "frequency_cm-1": 40, "speed_km_per_s": 4.5, "lifetime_ps": 12, "percent_of_heat": 2.7}, {"branch": 3, "at": "q = (1/13, 1/9, 0)", "equivalent_wavevectors": 4, "frequency_cm-1": 41, "speed_km_per_s": 4.4, "lifetime_ps": 12, "percent_of_heat": 2.7}, {"branch": 3, "at": "q = (0, 1/9, 0)", "equivalent_wavevectors": 2, "frequency_cm-1": 29, "speed_km_per_s": 4.2, "lifetime_ps": 16, "percent_of_heat": 2.0}, {"branch": 3, "at": "q = (0, 1/9, 1/11)", "equivalent_wavevectors": 4, "frequency_cm-1": 38, "speed_km_per_s": 4.0, "lifetime_ps": 10, "percent_of_heat": 1.9}, {"branch": 3, "at": "q = (0, 0, 1/11)", "equivalent_wavevectors": 2, "frequency_cm-1": 26, "speed_km_per_s": 3.9, "lifetime_ps": 18, "percent_of_heat": 1.8}, {"branch": 2, "at": "q = (1/13, 0, 0)", "equivalent_wavevectors": 2, "frequency_cm-1": 15, "speed_km_per_s": 2.5, "lifetime_ps": 39, "percent_of_heat": 1.5}], "heat_capacity_weighted_anharmonic_linewidth_percent_of_frequency": 4.7, "cubic_forces_at_classical_thermal_displacements_percent_of_harmonic": 24, "four_phonon_percent_of_heat_carrying_phonons_scattering": 14, "tunnelling_percent_of_conductivity": 17}, "measured": ["Measured: thermal conductivity 70.4 W/(m K) (orthorhombic Cu3Ti type)."], "structure": {"origin_choice": 2, "cell": {"a": 4.288, "b": 5.46, "c": 4.792}, "sites": [["Cu", "2a", 0.25, 0.25, 0.201], ["Cu", "4e", 0.25, 0.503, 0.6553], ["Sn", "2b", 0.25, 0.75, 0.1578]], "relaxed_in": "r²SCAN", "starting_structure": "a calculated one from the Materials Project"}, "ground_state": {"method": "r²SCAN", "program": "dft", "energy_above_hull_meV_per_atom": 32, "magnetic_order": "none"}, "notes_on_the_results": {"notes": ["The conductivity would be 14% higher without four-phonon scattering, and 1% lower in the relaxation-time approximation.", "Our own correction for the longest sound waves, which phono3py's mesh samples poorly, gives 10% of the conductivity.", "At 300 K its phonons are strongly damped. Heat then also shifts their frequencies, which is left out, and can change the value by a third or more.", "A separate calculation of its harmonic spectrum, by frozen waves, found no imaginary mode at its own wavevectors.", "The remaining notes are on the crystal's structure and ground state.", "Another structure of this formula, one from the Materials Project in space group P6_3/mmc, lies 5 meV per atom below the crystal."]}, "run_times": {"this_property": ["Drawing of randomly displaced supercells: 1 s on 4 vCPUs (Intel Xeon).", "r²SCAN single point, 144 runs: from 10 s (24 atoms, 48 k-points) to 89 s (40 atoms, 50 k-points) on 16 vCPUs, summing to 70 min.", "phono3py and FourPhonon, phonon Boltzmann transport with three-phonon scattering and randomly sampled four-phonon processes, after a fit of force constants to given forces (8 atoms, 1,287 three-phonon q-points): 3.5 min on 16 vCPUs (Intel Xeon).", "Together these used 20 vCPU-hours."]}}